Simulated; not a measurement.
{"title": "Ligand exchange on a hydrogen-ended face, on Si(100)-(2×1), with one H on each dimer atom: NbF₅ monomer binds at Si–H and loses F as HF", "sort": "ligand exchange on a hydrogen-ended face", "process": "Steps of this sort occur in a precursor's half-cycle of atomic layer deposition. These molecules and this surface are one of many combinations that were calculated for comparison, and need not be a working process.", "equation": "Si–H* + NbF₅ → Si–NbF₄* + HF", "notation": "A star marks what is bound to the surface. NbF₅ arrives as a monomer. Such compounds can form dimers or chains, and the energies leave out what it takes to part those.", "surface": "Si(100)-(2×1), with one H on each dimer atom", "molecules": ["NbF₅, niobium pentafluoride", "HF, hydrogen fluoride"], "series": [{"series": "on several surfaces: NbF₅ monomer binds at X–H and loses F as HF", "what_changes": "the surface", "here": "Si(100)-(2×1), with one H on each dimer atom"}, {"series": "on Si(100)-(2×1), with one H on each dimer atom: MF₅ binds at Si–H and loses F as HF", "what_changes": "the central atom M", "here": "Nb (monomer)"}, {"series": "on Si(100)-(2×1), with one H on each dimer atom: NbL₅ binds at Si–H and loses L as HL", "what_changes": "the ligand L", "here": "F (monomer)"}], "method": {"slab": "The slab was cut from the bulk crystal, with 7 atomic layers and an H-capped back. The lowest 2 layers and their H are held. The cell has r²SCAN+rVV10's own lattice constants. This is the flat monohydride, whereas a wafer that was last cleaned in HF is rougher and richer in H. For this record DFT relaxed all but the 32 held atoms of the slab's 80 (Si₅₆H₂₄), in a periodic cell of 10.87 by 10.87 Å at 90° (1.18 nm²) that is 27.5 Å high. Any DFT that went into making the slab beforehand, as for its lattice constants, was done in our DFT code, another plane-wave PAW code.", "dft": "Plane-wave PAW DFT in VASP 6.6.1, with a cutoff of 500 eV, a 2×2 mesh of k-points shifted from Γ by 0.5 and 0.5 of a step, Gaussian smearing of 0.01 eV and a dipole correction. Each gas is one molecule in a box, at the same cutoff. The PAW datasets are VASP's F_GW_new, H_GW, Nb_sv_GW and Si, whose projectors are applied in real space on slabs. Structures were converged on r²SCAN+rVV10's own forces, to 0.03 eV/Å unless a doubt says otherwise, by our optimiser, in which a learned potential only chooses the next point. Each energy is then a single point from a fresh start, with its total moment held at a whole number. Where a closed shell on a slab had orbitals that polarise easily, or a narrow gap, a start with opposed moments was tried too, and a triplet if that won, if the gap was narrow or, in r²SCAN+rVV10, if one atom had filled and empty levels close together. A molecule with a small gap was tried at other total moments. Other methods began from r²SCAN+rVV10's moments, and on a slab kept an open shell's total. The lowest state is given, and that search can miss a lower one. The values in HSE06-D3(BJ), rev-vdW-DF2 and RPBE are such single points on r²SCAN+rVV10's structures, and not those methods' own minima or saddles. RPBE has no dispersion term, so can put a state that dispersion binds, as it does a large adsorbed molecule, far too high. Short launches in RPBE start each run, seed its spins, and print the charges of r²SCAN+rVV10's orbitals, which they then hold still. Their energies and forces, of which VASP can warn, aren't used.", "search": "Paths were searched with the potential PET-MAD (PET-MAD-S 1.6, learned from r²SCAN without spin), with D3(BJ) added. From 2 choices of reacting atoms it relaxed 224 poses with the bonds half made, tried to climb from 32 of them to saddles, and drove the bonds from 20 other starts, and found 52 paths, repeats included. A second learned potential made 142 further searches for saddles and relaxed 200 poses of the adsorbed gas. 3 of the lowest paths were then tried in DFT. The record gives one that runs downhill from the gas if there is one, and otherwise the lowest, preferring those without side reactions. Each saddle has a negative curvature in DFT, and was followed down on both sides. A lower path, or another reaction altogether, may exist. Any barrier between the gas and the path's start wasn't searched for in DFT.", "clusters": "A value “on a cluster” is the slab's in HSE06-D3(BJ), plus the named method's less HSE06-D3(BJ)'s on H10F5NbSi4, which is cut from each structure around the reacting atoms, with H on its 8 cut bonds. A gas is its own cluster. Those runs are PySCF's, all-electron and scalar-relativistic (X2C), with density fitting and no counterpoise correction. The functionals are in x2c-TZVPPall with added diffuse functions, and the VV10 and rVV10 terms are evaluated on densities that were converged without them. CCSD(T) is on restricted Hartree–Fock orbitals in x2c-TZVPPall, with a frozen core, and without the empty natural orbitals that MP2 and HSE06 hardly fill. MP2 adds those orbitals and the step to x2c-QZVPPall with diffuse functions, without extrapolating. Whatever the cluster leaves out, such as most of a molecule's binding by dispersion, stays the hybrid's. As a test of the cut, the change from r²SCAN+rVV10 to HSE06-D3(BJ) in the barrier differs by 0.01 eV between cluster and slab, or 0% of that value. In six other cases, ωB97M-V's values on a cluster lay a mean 0.07 eV (6%) from its values on the whole slab in our DFT code, mostly binding more, and 0.19 eV (25%) for one adsorption.", "zero_point_terms": "They are harmonic, from the vibrations of 12 atoms at and around the reacting bonds, with all the others held. Each is for r²SCAN+rVV10's own states, and needn't suit a method whose value is between others. DFT's are from central differences of 0.03 Å, which soften the turning of an X–H, so that a free H₂'s or HF's reads up to about 200i cm⁻¹. "}, "known_errors": ["This sort of step hasn't been checked against measurements. Where 17 of our saddles' energies from the gas were set against experiments, mostly for small molecules on silicon and metals, r²SCAN+rVV10 was off by 0.38 eV on average (70% of their mean size), and too low in 16. On the same structures the error was 0.30 eV (55%) in rev-vdW-DF2, 0.28 eV (51%) in RPBE. These checks, and any counts of repeated searches, are from calculations in our DFT code, another code. On our DFT code's structures for 81 cases, VASP's barriers and energies differed from that code's by a mean 0.016 eV in r²SCAN+rVV10 (1.4% of their mean size), by 0.009 eV or less in HSE06-D3(BJ) and RPBE (under 1%), and by 0.031 eV in rev-vdW-DF2 (3%). In the 38 quickest of 64 cases that were repeated whole, r²SCAN+rVV10's values differed by a median 0.013 eV (1%). But three of those searches ended with another path or site, and had values up to fourfold, or 1.5 eV, apart.", "In 97 random steps of this kind, searched with one potential, a second search with twice the tries found a path more than 0.1 eV lower, or one with no barrier, in 16, where barriers averaged 0.9 eV. Three slower ones hadn't ended, and neither search can find a mechanism that wasn't among its routes.", "In our DFT code, a finer k-mesh moved barriers and reaction energies by under 0.01 eV on average (under 1%), and by 0.17 eV at most.", "Energies are electronic ones, extrapolated to no smearing, with no zero-point, thermal or entropy terms and no spin–orbit coupling. They hold for this slab and coverage, and the slab's size wasn't varied for this case."], "reacting_bonds": {"site_and_mechanism": "at a SiH bonded to three Si, with that group's own hydrogen", "bonds_to_form": ["H79–F83", "Nb81–Si55"], "bonds_to_break": ["Si55–H79"], "bonds_free_to_break_or_stay": ["Nb81–F83"]}, "outcome": "One saddle was found on the path. The path's largest rise is from the path's start to the products apart.", "values": [{"quantity": "barrier", "definition": "The energy of the saddle less that of the path's start.", "eV": {"r²SCAN+rVV10": 1.56, "CCSD(T) on a cluster": 1.81, "HSE06-D3(BJ)": 1.57, "rev-vdW-DF2": 1.5, "RPBE": 1.58, "ωB97M-V on a cluster": 1.81}, "agreement": "The slab's 3 methods with dispersion span 0.07 eV, or 4% of r²SCAN+rVV10's value.", "zero_point_term_to_add_eV": {"r²SCAN+rVV10": -0.07}}, {"quantity": "saddle's energy from the gas", "definition": "The energy of the saddle less that of the reactants apart. It's negative where the saddle lies below the gas's level.", "eV": {"r²SCAN+rVV10": 1.01, "CCSD(T) on a cluster": 1.2, "HSE06-D3(BJ)": 1.0, "rev-vdW-DF2": 1.04, "RPBE": 1.9, "ωB97M-V on a cluster": 1.23}, "agreement": "The slab's 3 methods with dispersion agree on the sign, and span 0.04 eV, or 4% of r²SCAN+rVV10's value. RPBE, without dispersion, has the same sign as r²SCAN+rVV10.", "zero_point_term_to_add_eV": {"r²SCAN+rVV10": -0.05}}, {"quantity": "reverse barrier", "definition": "The energy of the saddle less that of the path's end.", "eV": {"r²SCAN+rVV10": 0.31, "CCSD(T) on a cluster": 0.58, "HSE06-D3(BJ)": 0.46, "rev-vdW-DF2": 0.28, "RPBE": 0.41, "ωB97M-V on a cluster": 0.56}, "agreement": "The slab's 3 methods with dispersion span 0.18 eV, or 58% of r²SCAN+rVV10's value.", "zero_point_term_to_add_eV": {"r²SCAN+rVV10": -0.11}}, {"quantity": "largest rise", "definition": "Each method's own largest rise from one state to a later one, between the reactants and the products, among the states that it calculated. In r²SCAN+rVV10 it's from the path's start to the products apart.", "eV": {"r²SCAN+rVV10": 1.6, "CCSD(T) on a cluster": 1.81, "HSE06-D3(BJ)": 1.57, "rev-vdW-DF2": 1.5, "RPBE": 1.9, "ωB97M-V on a cluster": 1.81}, "agreement": "The slab's 3 methods with dispersion span 0.10 eV, or 6% of r²SCAN+rVV10's value.", "zero_point_term_to_add_eV": {"r²SCAN+rVV10": -0.03}}, {"quantity": "adsorption energy", "definition": "The energy of the path's start less that of the reactants apart. It's negative where the gas binds, before it reacts. Only places near the reacting sites were searched.", "eV": {"r²SCAN+rVV10": -0.54, "CCSD(T) on a cluster": -0.61, "HSE06-D3(BJ)": -0.57, "rev-vdW-DF2": -0.46, "RPBE": 0.31, "ωB97M-V on a cluster": -0.58}, "agreement": "The slab's 3 methods with dispersion agree on the sign, and span 0.11 eV, or 20% of r²SCAN+rVV10's value. RPBE, without dispersion, has the opposite sign to r²SCAN+rVV10.", "zero_point_term_to_add_eV": {"r²SCAN+rVV10": 0.02}}, {"quantity": "reaction energy", "definition": "The energy of the products apart less that of the reactants apart. It's negative where the step releases energy. The surface after was relaxed from this path's end, and may not be in its lowest form.", "eV": {"r²SCAN+rVV10": 1.06, "CCSD(T) on a cluster": 0.82, "HSE06-D3(BJ)": 0.76, "rev-vdW-DF2": 1.0, "RPBE": 1.43, "ωB97M-V on a cluster": 0.93}, "agreement": "The slab's 3 methods with dispersion agree on the sign, and span 0.30 eV, or 28% of r²SCAN+rVV10's value. RPBE, without dispersion, has the same sign as r²SCAN+rVV10.", "zero_point_term_to_add_eV": {"r²SCAN+rVV10": -0.01}}, {"quantity": "reaction energy before anything leaves", "definition": "The energy of the path's end less that of the reactants apart.", "eV": {"r²SCAN+rVV10": 0.7, "CCSD(T) on a cluster": 0.62, "HSE06-D3(BJ)": 0.54, "rev-vdW-DF2": 0.75, "RPBE": 1.48, "ωB97M-V on a cluster": 0.68}, "agreement": "The slab's 3 methods with dispersion agree on the sign, and span 0.21 eV, or 30% of r²SCAN+rVV10's value. RPBE, without dispersion, has the same sign as r²SCAN+rVV10.", "zero_point_term_to_add_eV": {"r²SCAN+rVV10": 0.06}}, {"quantity": "desorption energy of what leaves", "definition": "The energy of the products apart less that of the path's end. It includes the surface's relaxation afterwards, and no barrier to it was searched for.", "eV": {"r²SCAN+rVV10": 0.36, "CCSD(T) on a cluster": 0.19, "HSE06-D3(BJ)": 0.22, "rev-vdW-DF2": 0.25, "RPBE": -0.05, "ωB97M-V on a cluster": 0.26}, "agreement": "The slab's 3 methods with dispersion agree on the sign, and span 0.14 eV, or 39% of r²SCAN+rVV10's value. RPBE, without dispersion, has the opposite sign to r²SCAN+rVV10.", "zero_point_term_to_add_eV": {"r²SCAN+rVV10": -0.06}}], "rate_constants": {"about": "log₁₀ of rates in s⁻¹ over one saddle at one site, by harmonic transition-state theory. Each takes its method's energies, and r²SCAN+rVV10's quantum vibrations of the atoms that the zero-point terms cover, with those under 50 cm⁻¹ raised to that. The spread is that of the methods with dispersion. It isn't the whole error, since tunnelling, other paths, anharmonic motion and the other atoms' entropy are left out. None is given where a barrier is too low for the theory, or from a molecule that the method binds by under 3kT. They haven't been checked against measurements, and aren't rates of growth or etching.", "tables": [{"of": "From the gas over the saddle. It's for a free site and an ideal gas at 1 Torr, and holds while adsorbed molecules mostly desorb again. None is given where they would mostly fill the site.", "rates": [{"celsius": 100, "log10_per_second": {"r²SCAN+rVV10": -12.4, "CCSD(T) on a cluster": -14.9, "HSE06-D3(BJ)": -12.2, "rev-vdW-DF2": -12.7, "RPBE": -24.3, "ωB97M-V on a cluster": -15.3}, "spread_in_decades": 3.1}, {"celsius": 200, "log10_per_second": {"r²SCAN+rVV10": -9.4, "CCSD(T) on a cluster": -11.4, "HSE06-D3(BJ)": -9.3, "rev-vdW-DF2": -9.7, "RPBE": -18.8, "ωB97M-V on a cluster": -11.7}, "spread_in_decades": 2.4}, {"celsius": 300, "log10_per_second": {"r²SCAN+rVV10": -7.5, "CCSD(T) on a cluster": -9.1, "HSE06-D3(BJ)": -7.3, "rev-vdW-DF2": -7.7, "RPBE": -15.2, "ωB97M-V on a cluster": -9.4}, "spread_in_decades": 2.1}, {"celsius": 400, "log10_per_second": {"r²SCAN+rVV10": -6.1, "CCSD(T) on a cluster": -7.5, "HSE06-D3(BJ)": -6.0, "rev-vdW-DF2": -6.2, "RPBE": -12.7, "ωB97M-V on a cluster": -7.7}, "spread_in_decades": 1.7}]}, {"of": "From the path's start over the saddle. The molecule can desorb instead, so this doesn't rank gases by how readily they react.", "rates": [{"celsius": 100, "log10_per_second": {"r²SCAN+rVV10": -7.5, "CCSD(T) on a cluster": -10.9, "HSE06-D3(BJ)": -7.7, "rev-vdW-DF2": -6.7, "RPBE": null, "ωB97M-V on a cluster": -10.9}, "spread_in_decades": 4.2}, {"celsius": 200, "log10_per_second": {"r²SCAN+rVV10": -3.2, "CCSD(T) on a cluster": -5.8, "HSE06-D3(BJ)": -3.3, "rev-vdW-DF2": -2.6, "RPBE": null, "ωB97M-V on a cluster": -5.9}, "spread_in_decades": 3.3}, {"celsius": 300, "log10_per_second": {"r²SCAN+rVV10": -0.4, "CCSD(T) on a cluster": -2.6, "HSE06-D3(BJ)": -0.5, "rev-vdW-DF2": 0.1, "RPBE": null, "ωB97M-V on a cluster": -2.6}, "spread_in_decades": 2.7}, {"celsius": 400, "log10_per_second": {"r²SCAN+rVV10": 1.6, "CCSD(T) on a cluster": -0.3, "HSE06-D3(BJ)": 1.5, "rev-vdW-DF2": 2.0, "RPBE": null, "ωB97M-V on a cluster": -0.3}, "spread_in_decades": 2.3}]}, {"of": "Backwards from the path's end over the saddle. The molecule can desorb instead, so this doesn't rank gases by how readily they react.", "rates": [{"celsius": 100, "log10_per_second": {"r²SCAN+rVV10": 9.6, "CCSD(T) on a cluster": 6.0, "HSE06-D3(BJ)": 7.6, "rev-vdW-DF2": 10.0, "RPBE": null, "ωB97M-V on a cluster": 6.3}, "spread_in_decades": 4.0}, {"celsius": 200, "log10_per_second": {"r²SCAN+rVV10": 10.2, "CCSD(T) on a cluster": 7.3, "HSE06-D3(BJ)": 8.6, "rev-vdW-DF2": 10.5, "RPBE": null, "ωB97M-V on a cluster": 7.6}, "spread_in_decades": 3.2}, {"celsius": 300, "log10_per_second": {"r²SCAN+rVV10": 10.6, "CCSD(T) on a cluster": null, "HSE06-D3(BJ)": 9.3, "rev-vdW-DF2": 10.8, "RPBE": null, "ωB97M-V on a cluster": 8.4}}, {"celsius": 400, "log10_per_second": {"r²SCAN+rVV10": 10.8, "CCSD(T) on a cluster": null, "HSE06-D3(BJ)": null, "rev-vdW-DF2": 11.0, "RPBE": null, "ωB97M-V on a cluster": 9.0}}]}]}, "notes": ["A separate search over sites and conformers found no product of this equation alone that lies more than 0.05 eV below this path's.", "HSE06-D3(BJ)'s exact exchange is on VASP's coarser grid (PRECFOCK = Fast). "], "states": {"about": "All of these are r²SCAN+rVV10's, unless a key names another method. An atom's number is its place in the cell, and a bonded neighbour is any atom within about 1.3 times the sum of the covalent radii, which at a saddle can be a mere contact. Energies count from the surface before the step, with any arriving gas far away. An imaginary wavenumber is from DFT's curvature along a direction that the optimiser's model gave, so its size is roughly a lower limit. Stiff vibrations are the harmonic ones above 1300 cm⁻¹, of the atoms around the reacting bonds alone. A slab's gap and edges are those of the whole thin slab at its k-points, surface states and underside included, so they aren't the material's own. Those points omit Γ, so they can overstate even the slab's gap, and serve only to compare states. Where a molecule has no bound empty level, its LUMO is a state of its box. The dipole is the whole cell's, and is positive where its positive end is on top. Bader's charges are left out where their basins were doubtful, and on a slab with covalent bonds between like atoms, where their signs can mislead. Hirshfeld's are on another scale, and are usually several times smaller. ", "in_order": [{"state": "the surface before the step", "is": "a minimum", "lengths_Å": {"Si55–H79": 1.49}, "stiff_vibrations_per_cm": [2153, 2159], "bonded_neighbours_Å": {"Si55": "H79 1.49, Si47 2.35, Si42 2.36, Si54 2.41", "H79": "Si55 1.49"}, "hirshfeld_charges_e": {"Si55": 0.07, "H79": -0.07}, "gap_eV": {"r²SCAN+rVV10": 1.69, "HSE06-D3(BJ)": 2.12}, "band_edges_from_the_vacuum_eV": {"r²SCAN+rVV10": {"highest_filled": -5.25, "lowest_empty": -3.56}, "HSE06-D3(BJ)": {"highest_filled": -5.5, "lowest_empty": -3.38}}, "dipole_e_Å": 0.04}, {"state": "the arriving gas", "is": "a molecule of NbF₅", "lengths_Å": {"Nb81–F83": 1.87}, "bonded_neighbours_Å": {"Nb81": "F84 1.84, F86 1.84, F85 1.84, F83 1.87, F82 1.87", "F83": "Nb81 1.87"}, "hirshfeld_charges_e": {"F83": -0.28}, "homo_lumo_gap_eV": {"r²SCAN+rVV10": 6.52, "HSE06-D3(BJ)": 8.0}}, {"state": "the path's start", "is": "a minimum", "energy_eV": -0.54, "lengths_Å": {"H79–F83": 2.47, "Nb81–Si55": 3.46, "Si55–H79": 1.52, "Nb81–F83": 1.86}, "stiff_vibrations_per_cm": [2085, 2165], "bonded_neighbours_Å": {"Si55": "H79 1.52, Si47 2.34, Si42 2.34, Si54 2.39", "H79": "Si55 1.52, Nb81 2.13", "Nb81": "F86 1.84, F84 1.86, F83 1.86, F82 1.88, F85 1.89, H79 2.13", "F83": "Nb81 1.86"}, "hirshfeld_charges_e": {"Si55": 0.08, "H79": -0.12, "F83": -0.26}, "gap_eV": {"r²SCAN+rVV10": 1.63, "HSE06-D3(BJ)": 2.09}, "dipole_e_Å": -0.17, "other_bonds_since_the_reactants": "H79–Nb81 formed"}, {"state": "the saddle", "is": "a saddle", "energy_eV": 1.01, "lengths_Å": {"H79–F83": 1.17, "Nb81–Si55": 2.83, "Si55–H79": 1.83, "Nb81–F83": 2.15}, "angles_deg": {"Si55–H79–F83": 171, "Nb81–F83–H79": 69, "H79–Si55–Nb81": 47, "F83–Nb81–Si55": 72}, "imaginary_wavenumber_per_cm": 797, "stiff_vibrations_per_cm": [1473, 2165], "bonded_neighbours_Å": {"Si55": "H79 1.83, Si42 2.34, Si47 2.38, Si54 2.40, Nb81 2.83", "H79": "F83 1.17, Si55 1.83, Nb81 2.06", "Nb81": "F86 1.84, F82 1.86, F84 1.87, F85 1.88, F83 2.15, H79 2.06, Si55 2.83", "F83": "H79 1.17, Nb81 2.15"}, "hirshfeld_charges_e": {"Si55": -0.05, "H79": 0.02, "F83": -0.21}, "gap_eV": {"r²SCAN+rVV10": 1.4, "HSE06-D3(BJ)": 1.87}, "dipole_e_Å": -0.24}, {"state": "the path's end", "is": "a minimum", "energy_eV": 0.7, "lengths_Å": {"H79–F83": 0.95, "Nb81–Si55": 2.67, "Si55–H79": 2.83, "Nb81–F83": 2.44}, "stiff_vibrations_per_cm": [2013, 3449], "bonded_neighbours_Å": {"Si55": "Si42 2.34, Si47 2.36, Si54 2.40, Nb81 2.67", "H79": "F83 0.95", "Nb81": "F82 1.85, F86 1.86, F84 1.88, F85 1.88, F83 2.44, Si55 2.67", "F83": "H79 0.95, Nb81 2.44"}, "hirshfeld_charges_e": {"Si55": -0.1, "H79": 0.16, "F83": -0.14}, "gap_eV": {"r²SCAN+rVV10": 1.67, "HSE06-D3(BJ)": 2.1}, "dipole_e_Å": -0.16}, {"state": "the surface after the step", "is": "a minimum", "lengths_Å": {"Nb81–Si55": 2.61}, "stiff_vibrations_per_cm": [2166], "bonded_neighbours_Å": {"Si55": "Si42 2.34, Si47 2.37, Si54 2.40, Nb81 2.61", "Nb81": "F86 1.85, F82 1.86, F84 1.88, F85 1.89, Si55 2.61"}, "hirshfeld_charges_e": {"Si55": -0.09}, "gap_eV": {"r²SCAN+rVV10": 1.5, "HSE06-D3(BJ)": 2.09}, "band_edges_from_the_vacuum_eV": {"r²SCAN+rVV10": {"highest_filled": -5.41, "lowest_empty": -3.92}, "HSE06-D3(BJ)": {"highest_filled": -5.69, "lowest_empty": -3.6}}, "dipole_e_Å": -0.06}, {"state": "the leaving gas", "is": "a molecule of HF", "lengths_Å": {"H79–F83": 0.92}, "stiff_vibrations_per_cm": [4051], "bonded_neighbours_Å": {"H79": "F83 0.92", "F83": "H79 0.92"}, "hirshfeld_charges_e": {"H79": 0.22, "F83": -0.22}, "homo_lumo_gap_eV": {"r²SCAN+rVV10": 9.72, "HSE06-D3(BJ)": 10.72}}]}, "structures": {"about": "Positions in Å of the reacting groups and the atoms that hold them, with the vacuum along +z. The slab is periodic in its plane, so two bonded atoms may be printed a cell apart. The minima and saddles are r²SCAN+rVV10's.", "the path's start": "Si42 6.85 9.42 13.72; Si47 9.60 12.17 13.72; Si54 10.41 8.62 14.91; Si55 8.72 10.31 14.83; H79 8.44 10.60 16.30; Nb81 7.19 11.74 17.59; F82 7.78 13.06 16.39; F83 7.05 10.00 18.24; F84 8.86 11.84 18.40; F85 5.93 11.24 16.27; F86 6.14 12.68 18.77", "the saddle": "Si42 6.86 9.42 13.68; Si47 9.60 12.17 13.76; Si54 10.41 8.62 14.91; Si55 8.69 10.28 14.88; H79 8.23 9.81 16.58; Nb81 8.00 11.77 17.18; F82 8.14 13.55 16.66; F83 7.86 9.68 17.69; F84 9.84 11.60 17.46; F85 6.36 11.57 16.27; F86 7.38 11.83 18.92", "the path's end": "Si42 6.86 9.43 13.70; Si47 9.60 12.16 13.71; Si54 10.35 8.68 14.87; Si55 8.64 10.36 14.90; H79 9.24 8.73 17.13; Nb81 8.06 11.37 17.31; F82 8.03 13.20 17.04; F83 8.47 8.99 17.62; F84 9.93 11.29 17.51; F85 6.31 11.12 16.65; F86 7.58 10.83 19.02"}, "run_times": ["search for the step's paths with the learned potential PET-MAD and D3(BJ) (86 atoms): 1,420 s on 16 vCPUs (AMD EPYC).", "first guesses at the step's saddles with the learned potential PET-MAD and D3(BJ) (86 atoms): 250 s on 16 vCPUs (AMD EPYC).", "searches for saddles and their ends with a learned potential, and not DFT, 3 runs (86 atoms): 12 to 76 s each on one shared H100.", "relaxations with a learned potential, and not DFT, 2 runs (84 to 86 atoms): 17 to 48 s each on one shared H100.", "checks of the proposed structures with the learned potential PET-MAD and D3(BJ), 2 runs (86 atoms): 19 to 59 s each on 8 vCPUs (AMD EPYC, Intel Xeon).", "search for the lowest product with the learned potential PET-MAD and D3(BJ) (86 atoms): 172 s on 16 vCPUs (AMD EPYC).", "single points of a molecule or a capped cluster in HSE06-D3(BJ), ωB97M-V, r²SCAN+rVV10, in a triple-zeta basis, in PySCF, 4 runs (2 to 18 atoms): 8 to 194 s each on 8 vCPUs (AMD EPYC, Intel Xeon).", "CCSD(T) of a molecule or a capped cluster in a triple-zeta basis, with MP2 in a quadruple-zeta one, in PySCF, 3 runs (2 to 14 atoms): 6 to 232 s each on 8 vCPUs (AMD EPYC).", "single points of a molecule or a capped cluster in HSE06-D3(BJ), ωB97M-V, r²SCAN+rVV10, in a triple-zeta basis, in PySCF, 3 runs (20 atoms): 164 to 291 s each on 16 vCPUs (AMD EPYC, Intel Xeon).", "CCSD(T) of a molecule or a capped cluster in a triple-zeta basis, with MP2 in a quadruple-zeta one, in PySCF, in which at least one calculation stopped for want of memory, 3 runs (20 atoms): 73 to 100 s each on 16 vCPUs (AMD EPYC).", "CCSD(T) of a molecule or a capped cluster in a triple-zeta basis, with MP2 in a quadruple-zeta one, in PySCF, 3 runs (20 atoms): 1,240 to 1,536 s each on 32 vCPUs (AMD EPYC, Intel Xeon).", "CCSD(T) of a molecule or a capped cluster in a triple-zeta basis, with MP2 in a quadruple-zeta one, in PySCF (18 atoms): 1,480 s on 16 vCPUs (AMD EPYC)."]}